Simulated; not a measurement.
{"formula": "Y2Pt2In", "space_group": "P4/mbm", "property": "electric field gradients and quadrupole couplings", "method": {"name": "r²SCAN", "program": "dft", "known_error": "In our tests on 74 crystals, 83 quadrupole couplings of various elements lay typically 10% from the measured ones, and within 25% four times in five, though small ones can be far off."}, "notes": ["The gradients are for atoms at rest. Vzz is the tensor's principal value of largest size. A coupling is the size of eQVzz/h, for the isotope's tabulated quadrupole moment Q (Stone, IAEA, INDC(NDS)-0833, 2021).", "Spin–orbit coupling is left out, which can move the gradients at and beside Pt and In. In our tests it moved some heavy elements' by next to nothing, and Bi's in Bi₂Se₃ by over half."], "caution": "Some of these results are doubtful; see the notes after them.", "structure": {"cell": {"a": 7.718, "c": 3.691}, "sites": [["Y", "4g", 0.1702, 0.6702, 0], ["Pt", "4h", 0.3694, 0.8694, 0.5], ["In", "2b", 0, 0, 0.5]], "relaxed_in": "r²SCAN", "starting_structure": "a calculated one from the Materials Cloud three-dimensional crystals database, as copied in the data set Massive Atomic Diversity"}, "values": {"sites": {"Y": {"Vzz_1e21_V_per_m2": 6.06, "asymmetry": 0.18}, "Pt": {"Vzz_1e21_V_per_m2": null}, "In": {"Vzz_1e21_V_per_m2": 7.69, "asymmetry": 0.0, "Vzz_axis": "along c", "isotope": "115In", "quadrupole_coupling_size_MHz": 144, "highest_NQR_line_MHz": 23.9}}}, "ground_state": {"method": "r²SCAN", "program": "dft", "energy_above_hull_meV_per_atom": 31, "magnetic_order": "none"}, "notes_on_the_results": {"notes": ["In 10²¹ V/m², Vzz comes out as +29.0 (asymmetry 0.10) at Pt. That isn't given as a value, since it's what is left of large parts that cancel, on which our codes have disagreed.", "By Löwdin's projections, In's p orbital along the axis of Vzz holds 0.72 electrons, and the two across it 0.84 each on average. These counts move charge from anions to cations, so they compare only between sites with like neighbours, and to about 0.03 electron. So small an imbalance says little about the gradient.", "At Y, a coarser mesh of k-points may change the gradient by up to a quarter, or by 0.04 × 10²¹ V/m² where it is small.", "The remaining notes are on the crystal's structure and ground state.", "Learned potentials relaxed some other structures of this formula and put them higher, and DFT didn't calculate them, so one may still be lower."]}, "run_times": {"this_property": ["r²SCAN single point with electric field gradients, 2 runs (10 atoms): 10 s (1,782 k-points) and 12 s (882 k-points) on 16 vCPUs.", "r²SCAN single point (10 atoms, 400 k-points): 62 s on 4 vCPUs (Intel Xeon).", "Together these used 10 vCPU-minutes."]}}